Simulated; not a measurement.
{"material": "amorphous La₂₇Te₇₃ oxide", "nominal_atomic_percent": {"La": 9.42, "O": 65.1, "Te": 25.48}, "how_its_cells_were_made": "The learned potential PET-MAD-S 1.6 cooled 6 melts of about 102 atoms (starting temperature 3200 to 4000 K) at 70 to 88 K/ps, with its pressure corrected to DFT's, to 45% of their starting temperature, and then to 300 K in a few ps. VASP, in r²SCAN+rVV10 without spin, then relaxed each glass's atoms and volume at 0 K. Springs kept the hot anions from pairing. So fast a quench leaves more disorder than a real glass has, and the composition may really crystallise or unmix.", "cell": "Number 6 of 6. One cell's values scatter about the glass's.", "atoms_in_the_cell": {"La": 10, "O": 67, "Te": 26}, "structure": {"method": "A learned potential's quench, last relaxed in r²SCAN+rVV10 by our DFT code.", "cubic_cell_side_angstrom": 11.982, "positions_angstrom": {"La": [[2.69, 6.06, 9.9], [9.97, 10.46, 7.25], [1.07, 10.9, 10.18], [7.43, 11.05, 3.64], [4.32, 2.36, 9.56], [6.39, 3.25, 4.59], [10.73, 9.17, 3.63], [0.78, 0.64, 1.88], [10.09, 4.83, 4.54], [10.3, 6.85, 9.83]], "O": [[0.96, 7.84, 3.37], [11.24, 8.65, 8.43], [4.84, 6.77, 10.65], [6.87, 10.27, 1.12], [6.94, 9.68, 5.77], [4.99, 10.53, 4.04], [0.6, 6.36, 8.45], [6.94, 6.81, 0.4], [7.61, 4.1, 0.95], [9.55, 11.43, 4.83], [0.34, 6.03, 10.98], [1.89, 4.96, 3.67], [6.8, 0.95, 5.42], [5.1, 5.25, 4.28], [4.41, 0.78, 1.05], [1.52, 2.29, 0.29], [4.67, 4.58, 8.95], [0.36, 10.13, 2.14], [8.32, 0.14, 7.71], [8.49, 8.47, 2.38], [3.11, 0.17, 10.3], [10.76, 4.64, 8.93], [5.66, 0.57, 10.6], [0.38, 1.32, 9.78], [7.82, 5.96, 3.49], [5.25, 2.98, 2.42], [2.16, 10.78, 0.39], [2.09, 3.55, 9.75], [6.91, 0.98, 2.52], [11.73, 5.81, 6.01], [10.38, 6.8, 3.25], [8.65, 5.42, 10.68], [10.56, 1.46, 2.74], [3.46, 7.12, 3.02], [11.58, 0.37, 6.61], [9.0, 6.14, 7.71], [5.8, 8.18, 7.83], [2.42, 2.09, 3.49], [10.37, 3.66, 6.73], [1.47, 8.14, 0.44], [1.86, 8.47, 9.42], [10.44, 4.25, 2.05], [11.35, 0.06, 11.95], [7.16, 8.44, 10.48], [7.98, 4.28, 6.03], [10.55, 11.05, 9.59], [4.51, 3.38, 11.79], [4.91, 5.54, 1.49], [5.22, 7.77, 5.02], [9.37, 8.6, 5.64], [3.58, 0.4, 5.69], [1.2, 10.48, 7.79], [4.54, 3.61, 6.3], [8.57, 3.04, 3.54], [10.72, 7.56, 0.4], [0.11, 0.14, 4.18], [8.3, 8.8, 8.07], [11.87, 9.77, 5.65], [4.89, 9.45, 10.16], [2.81, 8.99, 5.04], [2.53, 5.37, 0.19], [3.09, 5.98, 7.3], [8.6, 11.7, 11.57], [6.23, 2.08, 8.05], [0.02, 3.1, 4.54], [9.42, 10.82, 2.17], [2.52, 11.43, 3.12]], "Te": [[6.49, 9.47, 8.97], [4.64, 9.45, 5.61], [1.85, 3.42, 4.74], [7.0, 5.08, 11.46], [4.81, 5.25, 7.17], [6.54, 0.45, 7.23], [2.23, 7.08, 4.48], [0.32, 6.59, 0.78], [1.04, 11.23, 5.95], [0.99, 8.28, 7.78], [4.43, 11.47, 11.51], [3.54, 4.19, 1.25], [9.37, 2.76, 1.87], [10.07, 0.52, 10.65], [3.92, 0.45, 3.89], [5.38, 6.63, 3.12], [8.88, 6.62, 2.06], [6.03, 1.9, 1.11], [2.06, 9.47, 1.79], [10.57, 1.08, 4.82], [7.73, 7.98, 6.37], [5.56, 8.13, 11.64], [0.63, 2.92, 10.75], [0.07, 4.69, 7.48], [8.66, 9.98, 0.68], [8.82, 4.28, 7.75]]}}, "density": {"method": "The volume that VASP's r²SCAN+rVV10 gave after the learned potential's quench.", "known_error": "It was 4% from the measured density (root mean square) in 45 oxide glasses and dense films.", "g_per_cm3": 5.58}, "thermal_conductivity": {"method": "Calculated by the harmonic theory of Allen and Feldman, in r²SCAN+rVV10 without spin, by our plane-wave PAW DFT code. That relaxed the cell's atoms again at its volume, to 0.003 eV/Å, and found its force constants by perturbation theory, at 500 eV and Γ. They were interpolated to 4×4×4 wavevectors, with the long-ranged forces of the Born charges. A mode's diffusivity sums its couplings to the others by the heat flux, and we gave that sum's delta function a Gaussian's standard deviation of 0.83 meV, which is four spacings of the lower half of the modes. The modes have Bose–Einstein statistics, and the structure is frozen at every temperature. Anharmonicity, the long free paths of sound waves, any electrons' heat and a film's interfaces are left out.", "known_error": "It usually reads low, and it failed its check on films. For about 55 bulk oxide glasses at room temperature, it gave a median 0.8 of the measured value, and 0.65 to 1.1 for eight in ten. About a quarter of those were measured as diffusivities, which we multiplied by our own heat capacities. For 19 oxide and nitride films the median was 0.8 too, but that range was 0.5 to 1.6, and it predicted the changes between one laboratory's films no better than assuming none. In–Zn and In–Ga–Zn oxides read 0.45 to 0.75, and no oxide of Hf or Zr could be checked. Other temperatures are nearly unchecked, and the cold values can be much lower still, as Si₃N₄'s was at 100 K.", "at_300_k_w_per_m_k": 0.481, "along_x_y_and_z_at_300_k_w_per_m_k": [0.48, 0.502, 0.461], "by_temperature_w_per_m_k": {"100 K": 0.302, "150 K": 0.375, "200 K": 0.423, "250 K": 0.457, "300 K": 0.481, "400 K": 0.512, "500 K": 0.529, "600 K": 0.539}}, "dielectric_response": {"method": "Perturbation theory in r²SCAN+rVV10 by our DFT code, on a shifted 2×2×2 mesh, with the ions' part from the harmonic modes at Γ. One soft mode can dominate that part in a cell.", "known_error": "These weren't themselves checked against measurements. In 356 oxide cells both constants were a median 2% above those of a method in VASP, whose static constant erred by about 25% against measured oxides. That one was 1.6 to 1.8 times too high for five of nine films with much La or Zr, and only 0.4 to 0.6 of the four highest measured constants, those of Nb₂O₅, SrTa₂O₆, LaLuO₃ and a bismuth borate.", "electronic_dielectric_constant": 4.16, "static_dielectric_constant": 21.5, "mean_born_charges_e": {"La": 4.37, "O": -2.15, "Te": 3.86}}, "run_times": ["r²SCAN+rVV10 relaxation, perturbation theory with a field and Allen–Feldman sums in our DFT code (103 atoms): 671 s on 16 vCPUs (AMD EPYC)."]}